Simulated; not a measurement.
{"material": "amorphous Hf₂Ta₂O₉ on monolayer MoS₂", "family": "amorphous insulators on monolayer channels", "design": {"channel": "MoS2", "host": "Ta", "guest": "Hf", "share": 0.5, "nitrogen": 0}, "what": "one periodic stack of amorphous Hf₂Ta₂O₉ and monolayer MoS₂, with two interfaces", "formula": "Hf16Mo12Ta16H8O76S24", "method": "A stack is periodic, with one perfect trigonal prismatic sheet of 12 formula units between the two faces of a film of the insulator. The film was melted and quenched alone by the learned potential PET-MAD, with every mass set to 25 u, and four hydrogens on each face, which extra anions balance (two H₂O in an oxide). Restraints kept it within 21 Å, the anions apart, and each hydrogen on an anion near its face. That potential, with D3's dispersion, laid the sheet on the film and set the stack's height. Then r²SCAN+rVV10 relaxed its atoms for up to about eight steps at Γ, and r²SCAN at one other k-point lined up the sheet and the film's middle by the potentials at their atoms. The insulator's edges are medians over 6 cells of the glass alone, which PET-MAD quenched and r²SCAN relaxed. They are from PBE0 with 1/ε∞ of exact exchange, in one snapshot of PET-MAD's zero-point and 300 K vibrations. The sheet is cut from the 2H crystal, as r²SCAN+rVV10 relaxes that. Its edges are the free sheet's in HSE06, each moved as spin–orbit coupling moves r²SCAN's. The code is our DFT code, but for the crystal, the spin–orbit shifts and the glass's ε∞, which are VASP's.", "check_against_measurements": {"summary": "This method failed its check, against 20 barriers for holes by photoemission on MoS₂ and WS₂ of one or more layers. A change of insulator was 1.31 eV off (root mean square), where 0.5 was allowed and predicting no change gives 1.28. The values were 1.0 eV off, and the worst, one each of TiO₂ and ZnO, 2.5 eV. Three changes of channel on silica were 0.95 eV off, against 0.57. Six conduction edges by internal photoemission were from 0.4 eV too low to 1.4 eV too high. These figures are from before hydrogen was tethered to the anions in the melt. The channel's gap, which the barrier for electrons subtracts, is unchecked, as are the density, the permittivity and the bonds.", "properties": {}}, "caveats": ["The barriers rest on the dipoles of the film's faces, which the potential and the assumed amount of hydrogen set, and the standard errors leave that out. The potential feels no long-range field, and nothing keeps a film unpolarised. So a stack's barriers are for the film's middle, between faces whose own can differ by 2 eV. An insulator that is grown on a sheet may meet it quite differently, and its screening of the sheet's gap isn't included.", "A stack has a gap if r²SCAN gives it over 0.3 eV at its one k-point. The others are averaged in, and the mean is unsound if they are the majority.", "By our own rule, a cell is partly crystallised if its cations' strongest Bragg peak is over half a perfect crystal's. Glassy ones have 0.15 to 0.4 of it, and some lie between.", "The hybrid's gaps of these glasses can miss those of real films by about 2 eV either way. Silica's is 9.9 eV against a measured 8.9 (Afanas'ev and Stesmans, 2000).", "The quick quench leaves defects in some films, such as molecules of water, or silicon with under four anions."], "against_photoemission": "This very pair wasn't compared. In the check's Hf₀.₆₄Al₀.₃₆O₁.₈₂ on multilayer MoS₂, the barrier for holes is 0.34 eV below one group's measured value. In the check's HfO₂ on multilayer MoS₂, the barrier for holes is 0.19 eV above the median of 2 series of measurements (whose values span 0.2 eV). This design may miss by another amount.", "this_stack": {"electron_barrier_ev": 0.761, "hole_barrier_ev": 3.028, "r2scan_gap_at_one_k_point_ev": 2.12}, "mean_of_all_stacks": {"electron_barrier_ev": 1.535, "hole_barrier_ev": 2.255, "percent_with_a_gap": 100.0}, "partly_crystallised": false, "strongest_bragg_peak_of_the_cations": 0.308, "closest_pair_across_without_hydrogen": {"atoms": "S–O", "angstrom": 2.9}, "hydrogens_on_no_anion": 0, "oxygens_with_two_or_more_hydrogens": 1, "quench_ps": 14.1, "structure_from_learned_potential": {"lattice_angstrom": [[11.0, 0.0, 0.0], [-5.5, 9.526, 0.0], [0.0, 0.0, 24.34]], "sites_fractional": [["Mo", 0.1721, 0.6719, 0.0649], ["S", 0.8376, 0.3391, 0.0021], ["S", 0.8389, 0.3387, 0.1293], ["Mo", 0.3385, 0.005, 0.0646], ["S", 0.0048, 0.6716, 0.0014], ["S", 0.0065, 0.6735, 0.1293], ["Mo", 0.1726, 0.1721, 0.0646], ["S", 0.8385, 0.8393, 0.0015], ["S", 0.8388, 0.8387, 0.1293], ["Mo", 0.3387, 0.5051, 0.0642], ["S", 0.004, 0.171, 0.0012], ["S", 0.0062, 0.172, 0.1291], ["Mo", 0.5038, 0.8377, 0.066], ["S", 0.1712, 0.5045, 0.0009], ["S", 0.1726, 0.5052, 0.1285], ["Mo", 0.5052, 0.3387, 0.0647], ["S", 0.1722, 0.0052, 0.0007], ["S", 0.1739, 0.0065, 0.1282], ["Mo", 0.672, 0.6726, 0.0654], ["S", 0.3392, 0.3387, 0.0003], ["S", 0.3395, 0.3406, 0.1277], ["Mo", 0.8381, 0.0048, 0.0657], ["S", 0.5057, 0.673, 0.0013], ["S", 0.5038, 0.6704, 0.129], ["Mo", 0.6708, 0.1713, 0.0657], ["S", 0.3394, 0.8386, 0.0014], ["S", 0.3366, 0.8389, 0.129], ["Mo", 0.8389, 0.5059, 0.0658], ["S", 0.5056, 0.1715, 0.0013], ["S", 0.5035, 0.1718, 0.129], ["Mo", 0.0059, 0.8393, 0.0651], ["S", 0.6735, 0.5073, 0.0021], ["S", 0.6713, 0.5055, 0.1292], ["Mo", 0.0051, 0.3381, 0.0651], ["S", 0.6697, 0.0034, 0.0027], ["S", 0.6712, 0.005, 0.1298], ["O", 0.7576, 0.0933, 0.3887], ["Ta", 0.13, 0.0723, 0.2816], ["O", 0.1148, 0.6057, 0.6578], ["O", 0.4674, 0.6542, 0.3253], ["O", 0.2189, 0.3808, 0.4987], ["Ta", 0.6263, 0.7351, 0.37], ["Ta", 0.9978, 0.5788, 0.7168], ["O", 0.3314, 0.0242, 0.4129], ["O", 0.0283, 0.1376, 0.4258], ["O", 0.908, 0.1522, 0.6576], ["Hf", 0.8305, 0.1459, 0.5811], ["O", 0.0547, 0.7434, 0.4355], ["O", 0.9799, 0.6124, 0.5516], ["O", 0.2515, 0.6325, 0.4535], ["O", 0.8502, 0.8031, 0.5207], ["O", 0.2552, 0.2281, 0.2371], ["O", 0.4273, 0.4515, 0.8386], ["O", 0.161, 0.3685, 0.6502], ["O", 0.71, 0.4308, 0.4948], ["Ta", 0.6606, 0.5847, 0.6831], ["O", 0.0204, 0.9442, 0.3548], ["O", 0.6254, 0.3619, 0.8921], ["Hf", 0.2319, 0.3171, 0.4173], ["O", 0.7423, 0.5956, 0.5994], ["O", 0.0819, 0.5771, 0.785], ["O", 0.6082, 0.1063, 0.8081], ["O", 0.0424, 0.9498, 0.663], ["O", 0.0296, 0.9474, 0.2328], ["Hf", 0.8044, 0.7769, 0.8048], ["O", 0.2873, 0.9965, 0.8014], ["Hf", 0.3017, 0.6269, 0.3737], ["O", 0.8748, 0.3356, 0.563], ["O", 0.9389, 0.2456, 0.799], ["O", 0.5577, 0.7973, 0.5309], ["Hf", 0.5771, 0.454, 0.4446], ["O", 0.7852, 0.1534, 0.9003], ["O", 0.4184, 0.5219, 0.4255], ["Ta", 0.7957, 0.4578, 0.5619], ["O", 0.5172, 0.804, 0.4138], ["O", 0.1447, 0.0334, 0.5007], ["O", 0.2132, 0.7877, 0.877], ["O", 0.2846, 0.6812, 0.5551], ["Hf", 0.2886, 0.6019, 0.6374], ["O", 0.1749, 0.4255, 0.3709], ["O", 0.5719, 0.5787, 0.5118], ["O", 0.1122, 0.786, 0.7342], ["O", 0.4159, 0.0611, 0.583], ["O", 0.5813, 0.3194, 0.3889], ["Ta", 0.7651, 0.0956, 0.8326], ["Hf", 0.3844, 0.5924, 0.504], ["Ta", 0.0437, 0.2829, 0.7155], ["O", 0.3893, 0.2764, 0.4628], ["Ta", 0.3822, 0.5409, 0.7785], ["O", 0.3622, 0.5124, 0.5829], ["Hf", 0.2445, 0.7724, 0.7999], ["O", 0.6745, 0.6574, 0.8732], ["O", 0.2571, 0.009, 0.3085], ["O", 0.5311, 0.1439, 0.3042], ["O", 0.0024, 0.9006, 0.8075], ["O", 0.4217, 0.9057, 0.745], ["O", 0.781, 0.8885, 0.4291], ["O", 0.8064, 0.9231, 0.6015], ["O", 0.3031, 0.2476, 0.3528], ["O", 0.8104, 0.7905, 0.7199], ["Ta", 0.554, 0.9598, 0.6848], ["O", 0.3286, 0.119, 0.7083], ["O", 0.3822, 0.6113, 0.7071], ["O", 0.5348, 0.3038, 0.7839], ["O", 0.438, 0.8916, 0.259], ["O", 0.0151, 0.0961, 0.7345], ["O", 0.7456, 0.9177, 0.8298], ["O", 0.5415, 0.0314, 0.4875], ["O", 0.3607, 0.6747, 0.8149], ["O", 0.2215, 0.739, 0.3442], ["O", 0.796, 0.0587, 0.5043], ["O", 0.0038, 0.1478, 0.3063], ["Hf", 0.3402, 0.0983, 0.5081], ["Hf", 0.9545, 0.0022, 0.4952], ["O", 0.821, 0.5565, 0.696], ["Hf", 0.4446, 0.8984, 0.5584], ["O", 0.7915, 0.5812, 0.8083], ["O", 0.9427, 0.3786, 0.7131], ["O", 0.6826, 0.6086, 0.3883], ["Ta", 0.4252, 0.1697, 0.358], ["O", 0.6103, 0.6968, 0.6401], ["O", 0.567, 0.1407, 0.6946], ["Hf", 0.2118, 0.3066, 0.5749], ["Ta", 0.6896, 0.7242, 0.5639], ["O", 0.4119, 0.818, 0.6392], ["O", 0.5087, 0.4096, 0.6718], ["O", 0.6308, 0.0287, 0.6085], ["Ta", 0.6568, 0.9821, 0.4477], ["Ta", 0.9, 0.0331, 0.3632], ["Hf", 0.1332, 0.6949, 0.4983], ["Ta", 0.8797, 0.9576, 0.6739], ["Hf", 0.128, 0.9757, 0.742], ["O", 0.3372, 0.2304, 0.5772], ["Ta", 0.6078, 0.4627, 0.8339], ["Hf", 0.4636, 0.2187, 0.6387], ["O", 0.2052, 0.3797, 0.7617], ["O", 0.6531, 0.3252, 0.6085], ["O", 0.5841, 0.5886, 0.7593], ["Hf", 0.1575, 0.866, 0.3738], ["Ta", 0.4601, 0.1136, 0.7663], ["O", 0.279, 0.8876, 0.5122], ["O", 0.7511, 0.8744, 0.3223], ["O", 0.703, 0.9534, 0.7134], ["O", 0.0171, 0.152, 0.5574], ["H", 0.4902, 0.8439, 0.265], ["H", 0.4996, 0.0584, 0.2818], ["H", 0.3142, 0.319, 0.253], ["H", 0.3521, 0.8388, 0.28], ["H", 0.609, 0.6788, 0.8908], ["H", 0.6836, 0.3246, 0.9041], ["H", 0.9718, 0.3409, 0.8118], ["H", 0.199, 0.7158, 0.9029]]}, "structure_after_r2scan": {"lattice_angstrom": [[11.0, 0.0, 0.0], [-5.5, 9.526, 0.0], [0.0, 0.0, 24.34]], "sites_fractional": [["Mo", 0.1535, 0.6968, 0.0636], ["S", 0.8194, 0.3627, 0.9998], ["S", 0.8213, 0.3635, 0.1279], ["Mo", 0.3203, 0.0298, 0.0639], ["S", 0.9867, 0.6964, 0.9993], ["S", 0.9875, 0.6977, 0.1279], ["Mo", 0.1545, 0.1973, 0.0632], ["S", 0.8203, 0.864, 0.9994], ["S", 0.8215, 0.864, 0.1279], ["Mo", 0.3211, 0.5306, 0.0629], ["S", 0.9874, 0.1962, 0.9994], ["S", 0.9883, 0.1972, 0.1278], ["Mo", 0.4868, 0.8631, 0.0648], ["S", 0.1537, 0.5303, 0.999], ["S", 0.1542, 0.5299, 0.1273], ["Mo", 0.4874, 0.3636, 0.0638], ["S", 0.1545, 0.0301, 0.9991], ["S", 0.1538, 0.0307, 0.1268], ["Mo", 0.6544, 0.6974, 0.064], ["S", 0.3217, 0.3638, 0.9989], ["S", 0.3206, 0.365, 0.127], ["Mo", 0.8206, 0.0303, 0.0639], ["S", 0.4887, 0.6983, 0.9994], ["S", 0.4867, 0.6954, 0.1281], ["Mo", 0.6532, 0.196, 0.0644], ["S", 0.3219, 0.8639, 0.0001], ["S", 0.3189, 0.8628, 0.1283], ["Mo", 0.8207, 0.5303, 0.0639], ["S", 0.4865, 0.1957, 0.0003], ["S", 0.4864, 0.1966, 0.1284], ["Mo", 0.9873, 0.8637, 0.0633], ["S", 0.654, 0.5309, 0.0003], ["S", 0.6541, 0.5303, 0.1282], ["Mo", 0.9873, 0.363, 0.0633], ["S", 0.6517, 0.0284, 0.0007], ["S", 0.6542, 0.03, 0.1287], ["O", 0.7651, 0.0852, 0.3903], ["Ta", 0.1379, 0.063, 0.2825], ["O", 0.1243, 0.601, 0.6577], ["O", 0.4729, 0.6533, 0.3247], ["O", 0.2267, 0.3728, 0.4988], ["Ta", 0.6318, 0.729, 0.3694], ["Ta", 0.0044, 0.5731, 0.7157], ["O", 0.3323, 0.0135, 0.4168], ["O", 0.0332, 0.1312, 0.4271], ["O", 0.9147, 0.1469, 0.6574], ["Hf", 0.8365, 0.1402, 0.5812], ["O", 0.0617, 0.7419, 0.4397], ["O", 0.9852, 0.6052, 0.5536], ["O", 0.2572, 0.6254, 0.4544], ["O", 0.8568, 0.797, 0.521], ["O", 0.2637, 0.2088, 0.2348], ["O", 0.4334, 0.446, 0.8385], ["O", 0.1679, 0.3633, 0.6499], ["O", 0.7146, 0.424, 0.4952], ["Ta", 0.6655, 0.5795, 0.6831], ["O", 0.0259, 0.9375, 0.3576], ["O", 0.6341, 0.3582, 0.8923], ["Hf", 0.2365, 0.3077, 0.417], ["O", 0.7449, 0.5877, 0.5985], ["O", 0.0897, 0.5695, 0.7831], ["O", 0.6091, 0.0958, 0.8102], ["O", 0.0456, 0.9379, 0.6634], ["O", 0.0366, 0.929, 0.2374], ["Hf", 0.8103, 0.7702, 0.805], ["O", 0.2934, 0.9899, 0.8013], ["Hf", 0.3064, 0.6185, 0.3743], ["O", 0.8806, 0.3281, 0.5607], ["O", 0.9409, 0.2349, 0.796], ["O", 0.5653, 0.793, 0.5301], ["Hf", 0.5828, 0.447, 0.444], ["O", 0.7984, 0.1461, 0.8984], ["O", 0.4227, 0.5126, 0.4252], ["Ta", 0.8012, 0.4503, 0.5621], ["O", 0.522, 0.7948, 0.4145], ["O", 0.1521, 0.0306, 0.5024], ["O", 0.2031, 0.7737, 0.8752], ["O", 0.2919, 0.6733, 0.5557], ["Hf", 0.2979, 0.5951, 0.6379], ["O", 0.1801, 0.4171, 0.3719], ["O", 0.5775, 0.5731, 0.511], ["O", 0.1177, 0.7795, 0.7339], ["O", 0.4266, 0.0573, 0.5838], ["O", 0.587, 0.3137, 0.3882], ["Ta", 0.7694, 0.0852, 0.8317], ["Hf", 0.39, 0.5838, 0.5038], ["Ta", 0.0491, 0.278, 0.7151], ["O", 0.3964, 0.2684, 0.4629], ["Ta", 0.3885, 0.5355, 0.7795], ["O", 0.3704, 0.5055, 0.5828], ["Hf", 0.2482, 0.7638, 0.8003], ["O", 0.6819, 0.6509, 0.8732], ["O", 0.2652, 0.0009, 0.3121], ["O", 0.5359, 0.1101, 0.3157], ["O", 0.0076, 0.8964, 0.8058], ["O", 0.4261, 0.8977, 0.7444], ["O", 0.7858, 0.8806, 0.4294], ["O", 0.813, 0.9164, 0.602], ["O", 0.3054, 0.2344, 0.3538], ["O", 0.8103, 0.7834, 0.7198], ["Ta", 0.5611, 0.9542, 0.6855], ["O", 0.3357, 0.1132, 0.7078], ["O", 0.3925, 0.6063, 0.7072], ["O", 0.5402, 0.2971, 0.7846], ["O", 0.4449, 0.8773, 0.2561], ["O", 0.0264, 0.0928, 0.7326], ["O", 0.7481, 0.9065, 0.8292], ["O", 0.5459, 0.0231, 0.4875], ["O", 0.3679, 0.6704, 0.8152], ["O", 0.2208, 0.7263, 0.3472], ["O", 0.8024, 0.0514, 0.5051], ["O", 0.0121, 0.1393, 0.3067], ["Hf", 0.3467, 0.0913, 0.5094], ["Hf", 0.9615, 0.9966, 0.4959], ["O", 0.8271, 0.5532, 0.6945], ["Hf", 0.4513, 0.8915, 0.5594], ["O", 0.7977, 0.5744, 0.8074], ["O", 0.9466, 0.373, 0.7107], ["O", 0.6866, 0.6013, 0.3879], ["Ta", 0.4289, 0.1559, 0.3616], ["O", 0.6151, 0.691, 0.6394], ["O", 0.5746, 0.1347, 0.6957], ["Hf", 0.2192, 0.3001, 0.5751], ["Ta", 0.6958, 0.718, 0.5635], ["O", 0.4193, 0.8112, 0.6394], ["O", 0.5136, 0.4036, 0.6717], ["O", 0.6376, 0.0228, 0.6089], ["Ta", 0.6622, 0.973, 0.4489], ["Ta", 0.9065, 0.0268, 0.3634], ["Hf", 0.1402, 0.6877, 0.5004], ["Ta", 0.8866, 0.9521, 0.6745], ["Hf", 0.1371, 0.9704, 0.7417], ["O", 0.345, 0.2248, 0.5782], ["Ta", 0.6153, 0.457, 0.8346], ["Hf", 0.471, 0.213, 0.6397], ["O", 0.21, 0.3774, 0.7612], ["O", 0.6623, 0.3195, 0.61], ["O", 0.5893, 0.5804, 0.7594], ["Hf", 0.1593, 0.8554, 0.3756], ["Ta", 0.4676, 0.1074, 0.7675], ["O", 0.2829, 0.8802, 0.5157], ["O", 0.7591, 0.8681, 0.3225], ["O", 0.7132, 0.9547, 0.7152], ["O", 0.0236, 0.1461, 0.5583], ["H", 0.4788, 0.8156, 0.2681], ["H", 0.5057, 0.0293, 0.2904], ["H", 0.3298, 0.3044, 0.2442], ["H", 0.3464, 0.8289, 0.2659], ["H", 0.6191, 0.6742, 0.8922], ["H", 0.6935, 0.3358, 0.9144], ["H", 0.9809, 0.3265, 0.8134], ["H", 0.169, 0.7115, 0.9062]]}, "definitions": "The barrier for holes is the channel's valence edge less the insulator's, and that for electrons is the insulator's conduction edge less the channel's. By our own rule, the glass's valence edge passes over one filled level for every 20 anions, which in oxides usually puts it 0.2 to 0.7 eV under the highest, and with nitrogen can put it further. Its conduction edge passes over up to as many empty levels that are spread over fewer than ten atoms.", "run_times": ["r²SCAN and HSE06 on the channel in our DFT code, 2 runs (3 to 12 atoms): 8 to 30 s each on 16 vCPUs (AMD EPYC, Intel Xeon).", "melt, quench and vibrations of the glass with PET-MAD, 6 runs (104 atoms): 1,534 to 1,599 s each on 4 vCPUs (AMD EPYC).", "r²SCAN relaxation of the glass in our DFT code, 6 runs (104 atoms): 231 to 659 s each on 16 vCPUs (AMD EPYC, Intel Xeon).", "levels of the glass in our DFT code, once with HSE06 and twice with dielectric-dependent PBE0, 6 runs (104 atoms): 315 to 992 s each on 16 vCPUs (AMD EPYC, Intel Xeon).", "melt and quench of the film with PET-MAD, 16 runs (116 atoms): 1,601 to 2,113 s each on 4 vCPUs (AMD EPYC).", "relaxation of the sheet on the film with PET-MAD and D3, 16 runs (152 atoms): 332 to 629 s each on 4 vCPUs (AMD EPYC).", "r²SCAN+rVV10 relaxation of the stack in our DFT code, 16 runs (152 atoms): 73 to 117 s each on 16 vCPUs (AMD EPYC)."]}